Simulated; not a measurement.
{"material": "amorphous La₀.₆Si₀.₄O₁.₇ on GaN", "family": "amorphous insulators on GaN and silicon carbide", "design": {"channel": "GaN", "host": "La", "guest": "Si", "share": 0.4, "nitrogen": 0}, "what": "one periodic stack of amorphous La₀.₆Si₀.₄O₁.₇ and GaN(0001), with two interfaces", "formula": "Ga120La24H18N120O77Si16", "method": "Quenched from the melt with the learned potential PET-MAD, and partly relaxed in r²SCAN with the channel's inner planes held. The barriers use this stack's line-up, HSE06 edges for the channel, and dielectric-dependent PBE0 edges for the vibrating glass. The channel is two mirrored halves, whose backs are capped with hydrogen and face each other across a gap.", "check_against_measurements": {"summary": "Barriers for holes were compared with 18 photoemission values from three groups, mostly of simple oxides on GaN. A change of insulator within one group's values was 0.63 eV off, against 1.03 eV for predicting no change, but among the metal oxides alone it was hardly better than predicting no change. Barriers for electrons failed the same check (1.6 eV off, no better than no change), and oxynitrides, the interface's own dipole and the other properties are unchecked.", "properties": {"barrier for holes": {"bar": "missed, with an error in a change of 0.63 eV, where 0.5 was allowed and predicting no change gives 1.03", "least_change_taken_as_resolved": "0.65 eV"}}, "failed": {"barrier for electrons": "an error in a change of 1.63 eV, against a bar of 0.50 and 1.60 for predicting no change"}}, "known_limit": "Against 12 measured cases on GaN and SiC, ten of this method's conduction edges were within about 0.8 eV, as often high as low. MgO's was about 3 eV too low, and that of an oxide of Al and Ti 1.5 eV too high. So a change in the barrier for electrons between insulators was no better than predicting none.", "caveats": ["By our own rule, a cell is partly crystallised if its cations' strongest Bragg peak is over half a perfect crystal's. Glassy ones have 0.15 to 0.4 of it, and some lie between.", "The hybrid's gaps of these glasses can miss those of real films by about 2 eV either way. Silica's is 9.9 eV against a measured 8.9 (Afanas'ev and Stesmans, 2000), and MgO's barriers on GaN are 2.3 eV for holes and 0.1 for electrons, against a measured 1.2 and 2.8 (Supardan and colleagues, 2019)."], "against_photoemission": "This very pair wasn't compared. In the check's La₂O₃ on GaN, the barrier for holes is 0.97 eV below one group's measured value. This design may miss by another amount.", "quench_ps": 13.8, "partly_crystallised": false, "strongest_bragg_peak_of_the_cations": 0.242, "barriers_ev": {"electrons": 2.478, "holes": 0.878}, "r2scan_gap_at_one_k_point_ev": 2.177, "largest_force_left_ev_angstrom": 0.366, "structure_from_learned_potential": {"lattice_angstrom": [[9.567, 5.524, 0.0], [-9.567, 5.524, 0.0], [0.0, 0.0, 47.76]], "sites_fractional": [["Ga", 0.002, 0.4976, 0.5859], ["Ga", 0.1612, 0.827, 0.5859], ["Ga", 0.9992, 0.999, 0.5859], ["Ga", 0.17, 0.3306, 0.5861], ["Ga", 0.3347, 0.6771, 0.5891], ["Ga", 0.3324, 0.1615, 0.5873], ["Ga", 0.5038, 0.497, 0.5879], ["Ga", 0.6659, 0.8279, 0.5881], ["Ga", 0.5064, 0.0019, 0.5852], ["Ga", 0.6693, 0.3336, 0.5862], ["Ga", 0.8339, 0.6633, 0.5875], ["Ga", 0.8355, 0.165, 0.5841], ["N", 0.1677, 0.6656, 0.5729], ["N", 0.3331, 0.9946, 0.5749], ["N", 0.1683, 0.1641, 0.5729], ["N", 0.3361, 0.5047, 0.5761], ["N", 0.5037, 0.8345, 0.5739], ["N", 0.4988, 0.3274, 0.5743], ["N", 0.6687, 0.6634, 0.5741], ["N", 0.8322, 0.996, 0.5735], ["N", 0.6694, 0.1685, 0.5723], ["N", 0.8341, 0.4982, 0.5733], ["N", 0.9977, 0.8321, 0.5738], ["N", 0.0042, 0.3319, 0.5738], ["Ga", 0.1676, 0.6666, 0.5326], ["Ga", 0.3331, 0.9994, 0.5331], ["Ga", 0.167, 0.1663, 0.5324], ["Ga", 0.3343, 0.5016, 0.5339], ["Ga", 0.5005, 0.8328, 0.533], ["Ga", 0.4998, 0.3327, 0.5331], ["Ga", 0.6672, 0.6663, 0.5332], ["Ga", 0.8327, 0.9986, 0.5326], ["Ga", 0.6668, 0.1672, 0.532], ["Ga", 0.8333, 0.5, 0.5327], ["Ga", 0.9992, 0.8328, 0.5327], ["Ga", 0.001, 0.3337, 0.5325], ["N", 0.0, 0.5, 0.5197], ["N", 0.1667, 0.8333, 0.5197], ["N", 0.0, 0.0, 0.5197], ["N", 0.1667, 0.3333, 0.5197], ["N", 0.3333, 0.6667, 0.5197], ["N", 0.3333, 0.1667, 0.5197], ["N", 0.5, 0.5, 0.5197], ["N", 0.6667, 0.8333, 0.5197], ["N", 0.5, 0.0, 0.5197], ["N", 0.6667, 0.3333, 0.5197], ["N", 0.8333, 0.6667, 0.5197], ["N", 0.8333, 0.1667, 0.5197], ["Ga", 0.0, 0.5, 0.4787], ["Ga", 0.1667, 0.8333, 0.4787], ["Ga", 0.0, 0.0, 0.4787], ["Ga", 0.1667, 0.3333, 0.4787], ["Ga", 0.3333, 0.6667, 0.4787], ["Ga", 0.3333, 0.1667, 0.4787], ["Ga", 0.5, 0.5, 0.4787], ["Ga", 0.6667, 0.8333, 0.4787], ["Ga", 0.5, 0.0, 0.4787], ["Ga", 0.6667, 0.3333, 0.4787], ["Ga", 0.8333, 0.6667, 0.4787], ["Ga", 0.8333, 0.1667, 0.4787], ["N", 0.1667, 0.6667, 0.4653], ["N", 0.3333, 1.0, 0.4653], ["N", 0.1667, 0.1667, 0.4653], ["N", 0.3333, 0.5, 0.4653], ["N", 0.5, 0.8333, 0.4653], ["N", 0.5, 0.3333, 0.4653], ["N", 0.6667, 0.6667, 0.4653], ["N", 0.8333, 1.0, 0.4653], ["N", 0.6667, 0.1667, 0.4653], ["N", 0.8333, 0.5, 0.4653], ["N", 0.0, 0.8333, 0.4653], ["N", 1.0, 0.3333, 0.4653], ["Ga", 0.1667, 0.6667, 0.4243], ["Ga", 0.3333, 1.0, 0.4243], ["Ga", 0.1667, 0.1667, 0.4243], ["Ga", 0.3333, 0.5, 0.4243], ["Ga", 0.5, 0.8333, 0.4243], ["Ga", 0.5, 0.3333, 0.4243], ["Ga", 0.6667, 0.6667, 0.4243], ["Ga", 0.8333, 1.0, 0.4243], ["Ga", 0.6667, 0.1667, 0.4243], ["Ga", 0.8333, 0.5, 0.4243], ["Ga", 0.0, 0.8333, 0.4243], ["Ga", 1.0, 0.3333, 0.4243], ["N", 0.0, 0.5, 0.4109], ["N", 0.1667, 0.8333, 0.4109], ["N", 0.0, 0.0, 0.4109], ["N", 0.1667, 0.3333, 0.4109], ["N", 0.3333, 0.6667, 0.4109], ["N", 0.3333, 0.1667, 0.4109], ["N", 0.5, 0.5, 0.4109], ["N", 0.6667, 0.8333, 0.4109], ["N", 0.5, 0.0, 0.4109], ["N", 0.6667, 0.3333, 0.4109], ["N", 0.8333, 0.6667, 0.4109], ["N", 0.8333, 0.1667, 0.4109], ["Ga", 0.0, 0.5, 0.37], ["Ga", 0.1667, 0.8333, 0.37], ["Ga", 0.0, 0.0, 0.37], ["Ga", 0.1667, 0.3333, 0.37], ["Ga", 0.3333, 0.6667, 0.37], ["Ga", 0.3333, 0.1667, 0.37], ["Ga", 0.5, 0.5, 0.37], ["Ga", 0.6667, 0.8333, 0.37], ["Ga", 0.5, 0.0, 0.37], ["Ga", 0.6667, 0.3333, 0.37], ["Ga", 0.8333, 0.6667, 0.37], ["Ga", 0.8333, 0.1667, 0.37], ["N", 0.1667, 0.6667, 0.3565], ["N", 0.3333, 1.0, 0.3565], ["N", 0.1667, 0.1667, 0.3565], ["N", 0.3333, 0.5, 0.3565], ["N", 0.5, 0.8333, 0.3565], ["N", 0.5, 0.3333, 0.3565], ["N", 0.6667, 0.6667, 0.3565], ["N", 0.8333, 1.0, 0.3565], ["N", 0.6667, 0.1667, 0.3565], ["N", 0.8333, 0.5, 0.3565], ["N", 0.0, 0.8333, 0.3565], ["N", 1.0, 0.3333, 0.3565], ["H", 0.3333, 1.0, 0.3352], ["H", 0.1667, 0.1667, 0.3352], ["H", 0.3333, 0.5, 0.3352], ["H", 0.5, 0.8333, 0.3352], ["H", 0.6667, 0.6667, 0.3352], ["H", 0.6667, 0.1667, 0.3352], ["H", 0.8333, 0.5, 0.3352], ["H", 0.0, 0.8333, 0.3352], ["H", 1.0, 0.3333, 0.3352], ["Ga", 0.0076, 0.4992, 0.0], ["Ga", 0.1669, 0.8334, 0.0022], ["Ga", 0.0014, 0.0001, 0.0034], ["Ga", 0.1666, 0.3308, 0.0011], ["Ga", 0.3365, 0.6724, 0.002], ["Ga", 0.3346, 0.1654, 0.0003], ["Ga", 0.5006, 0.4987, 0.9994], ["Ga", 0.6716, 0.8339, 0.9978], ["Ga", 0.5035, 0.0014, 0.0014], ["Ga", 0.6654, 0.3343, 0.0009], ["Ga", 0.8346, 0.663, 0.9984], ["Ga", 0.8352, 0.1663, 0.0014], ["N", 0.168, 0.6673, 0.0147], ["N", 0.3358, 0.0014, 0.0143], ["N", 0.1707, 0.1672, 0.0144], ["N", 0.3336, 0.5013, 0.0122], ["N", 0.5071, 0.8353, 0.0138], ["N", 0.4995, 0.3331, 0.0144], ["N", 0.6681, 0.6652, 0.012], ["N", 0.8323, 0.9979, 0.0144], ["N", 0.669, 0.1688, 0.013], ["N", 0.837, 0.4983, 0.0126], ["N", 0.9986, 0.8308, 0.0135], ["N", 0.0019, 0.3319, 0.0146], ["Ga", 0.1665, 0.6663, 0.0551], ["Ga", 0.3339, 0.0007, 0.0548], ["Ga", 0.1679, 0.1672, 0.055], ["Ga", 0.3337, 0.5, 0.0541], ["Ga", 0.5019, 0.8338, 0.0545], ["Ga", 0.4998, 0.3334, 0.0547], ["Ga", 0.6671, 0.6668, 0.0535], ["Ga", 0.8321, 0.9991, 0.0548], ["Ga", 0.6671, 0.1672, 0.0545], ["Ga", 0.8342, 0.5002, 0.0539], ["Ga", 0.9993, 0.8322, 0.0547], ["Ga", 0.0003, 0.3334, 0.0549], ["N", 0.0, 0.5, 0.0678], ["N", 0.1667, 0.8333, 0.0678], ["N", 0.0, 0.0, 0.0678], ["N", 0.1667, 0.3333, 0.0678], ["N", 0.3333, 0.6667, 0.0678], ["N", 0.3333, 0.1667, 0.0678], ["N", 0.5, 0.5, 0.0678], ["N", 0.6667, 0.8333, 0.0678], ["N", 0.5, 0.0, 0.0678], ["N", 0.6667, 0.3333, 0.0678], ["N", 0.8333, 0.6667, 0.0678], ["N", 0.8333, 0.1667, 0.0678], ["Ga", 0.0, 0.5, 0.1088], ["Ga", 0.1667, 0.8333, 0.1088], ["Ga", 0.0, 0.0, 0.1088], ["Ga", 0.1667, 0.3333, 0.1088], ["Ga", 0.3333, 0.6667, 0.1088], ["Ga", 0.3333, 0.1667, 0.1088], ["Ga", 0.5, 0.5, 0.1088], ["Ga", 0.6667, 0.8333, 0.1088], ["Ga", 0.5, 0.0, 0.1088], ["Ga", 0.6667, 0.3333, 0.1088], ["Ga", 0.8333, 0.6667, 0.1088], ["Ga", 0.8333, 0.1667, 0.1088], ["N", 0.1667, 0.6667, 0.1222], ["N", 0.3333, 1.0, 0.1222], ["N", 0.1667, 0.1667, 0.1222], ["N", 0.3333, 0.5, 0.1222], ["N", 0.5, 0.8333, 0.1222], ["N", 0.5, 0.3333, 0.1222], ["N", 0.6667, 0.6667, 0.1222], ["N", 0.8333, 1.0, 0.1222], ["N", 0.6667, 0.1667, 0.1222], ["N", 0.8333, 0.5, 0.1222], ["N", 0.0, 0.8333, 0.1222], ["N", 1.0, 0.3333, 0.1222], ["Ga", 0.1667, 0.6667, 0.1631], ["Ga", 0.3333, 1.0, 0.1631], ["Ga", 0.1667, 0.1667, 0.1631], ["Ga", 0.3333, 0.5, 0.1631], ["Ga", 0.5, 0.8333, 0.1631], ["Ga", 0.5, 0.3333, 0.1631], ["Ga", 0.6667, 0.6667, 0.1631], ["Ga", 0.8333, 1.0, 0.1631], ["Ga", 0.6667, 0.1667, 0.1631], ["Ga", 0.8333, 0.5, 0.1631], ["Ga", 0.0, 0.8333, 0.1631], ["Ga", 1.0, 0.3333, 0.1631], ["N", 0.0, 0.5, 0.1765], ["N", 0.1667, 0.8333, 0.1765], ["N", 0.0, 0.0, 0.1765], ["N", 0.1667, 0.3333, 0.1765], ["N", 0.3333, 0.6667, 0.1765], ["N", 0.3333, 0.1667, 0.1765], ["N", 0.5, 0.5, 0.1765], ["N", 0.6667, 0.8333, 0.1765], ["N", 0.5, 0.0, 0.1765], ["N", 0.6667, 0.3333, 0.1765], ["N", 0.8333, 0.6667, 0.1765], ["N", 0.8333, 0.1667, 0.1765], ["Ga", 0.0, 0.5, 0.2175], ["Ga", 0.1667, 0.8333, 0.2175], ["Ga", 0.0, 0.0, 0.2175], ["Ga", 0.1667, 0.3333, 0.2175], ["Ga", 0.3333, 0.6667, 0.2175], ["Ga", 0.3333, 0.1667, 0.2175], ["Ga", 0.5, 0.5, 0.2175], ["Ga", 0.6667, 0.8333, 0.2175], ["Ga", 0.5, 0.0, 0.2175], ["Ga", 0.6667, 0.3333, 0.2175], ["Ga", 0.8333, 0.6667, 0.2175], ["Ga", 0.8333, 0.1667, 0.2175], ["N", 0.1667, 0.6667, 0.2309], ["N", 0.3333, 1.0, 0.2309], ["N", 0.1667, 0.1667, 0.2309], ["N", 0.3333, 0.5, 0.2309], ["N", 0.5, 0.8333, 0.2309], ["N", 0.5, 0.3333, 0.2309], ["N", 0.6667, 0.6667, 0.2309], ["N", 0.8333, 1.0, 0.2309], ["N", 0.6667, 0.1667, 0.2309], ["N", 0.8333, 0.5, 0.2309], ["N", 0.0, 0.8333, 0.2309], ["N", 1.0, 0.3333, 0.2309], ["H", 0.3333, 1.0, 0.2523], ["H", 0.1667, 0.1667, 0.2523], ["H", 0.3333, 0.5, 0.2523], ["H", 0.5, 0.8333, 0.2523], ["H", 0.6667, 0.6667, 0.2523], ["H", 0.6667, 0.1667, 0.2523], ["H", 0.8333, 0.5, 0.2523], ["H", 0.0, 0.8333, 0.2523], ["H", 1.0, 0.3333, 0.2523], ["O", 0.1931, 0.8457, 0.964], ["O", 0.5981, 0.9048, 0.8209], ["O", 0.8126, 0.16, 0.6227], ["Si", 0.5293, 0.8199, 0.8495], ["La", 0.2308, 0.511, 0.9309], ["Si", 0.3317, 0.8499, 0.9534], ["O", 0.9462, 0.0966, 0.7941], ["O", 0.251, 0.5275, 0.6915], ["La", 0.7988, 0.9723, 0.6557], ["O", 0.0057, 0.6358, 0.6706], ["O", 0.3526, 0.8608, 0.7773], ["O", 0.6587, 0.8339, 0.8702], ["La", 0.7909, 0.185, 0.818], ["La", 0.2009, 0.5085, 0.817], ["O", 0.6358, 0.4715, 0.8105], ["O", 0.8048, 0.7092, 0.723], ["O", 0.1289, 0.7963, 0.6249], ["Si", 0.6544, 0.1631, 0.7559], ["O", 0.2622, 0.0871, 0.7992], ["O", 0.9906, 0.1307, 0.9198], ["O", 0.8128, 0.4186, 0.8378], ["O", 0.6896, 0.8397, 0.9591], ["O", 0.737, 0.1346, 0.863], ["O", 0.4476, 0.8905, 0.865], ["La", 0.1004, 0.125, 0.8281], ["O", 0.0719, 0.7777, 0.735], ["O", 0.4622, 0.6498, 0.9132], ["La", 0.87, 0.4787, 0.9336], ["La", 0.6664, 0.4972, 0.6607], ["La", 0.3026, 0.9675, 0.7351], ["O", 0.5138, 0.4825, 0.6256], ["O", 0.2888, 0.125, 0.6259], ["O", 0.1553, 0.1576, 0.6702], ["Si", 0.9935, 0.1579, 0.9529], ["O", 0.4806, 0.4631, 0.9612], ["O", 0.2566, 0.3616, 0.8932], ["La", 0.9161, 0.6518, 0.8188], ["Si", 0.0009, 0.6449, 0.6371], ["La", 0.44, 0.5747, 0.7218], ["O", 0.3224, 0.75, 0.7289], ["O", 0.1402, 0.2995, 0.9618], ["O", 0.3559, 0.1849, 0.9613], ["La", 0.581, 0.8722, 0.9232], ["Si", 0.9186, 0.435, 0.7636], ["La", 0.8884, 0.8341, 0.931], ["O", 0.95, 0.9337, 0.6904], ["O", 0.2729, 0.5852, 0.7727], ["O", 0.004, 0.3825, 0.7442], ["O", 0.8568, 0.1621, 0.9631], ["O", 0.5265, 0.7557, 0.759], ["O", 0.871, 0.9674, 0.7408], ["O", 0.4843, 0.9805, 0.9627], ["O", 0.0111, 0.0279, 0.6251], ["Si", 0.1639, 0.153, 0.6362], ["Si", 0.685, 0.1774, 0.6349], ["O", 0.5818, 0.3779, 0.8634], ["O", 0.3412, 0.71, 0.9634], ["La", 0.7411, 0.8733, 0.7839], ["O", 0.6898, 0.8373, 0.6966], ["O", 0.8778, 0.7301, 0.7758], ["O", 0.8313, 0.8166, 0.83], ["O", 0.7015, 0.149, 0.6681], ["Si", 0.8226, 0.8633, 0.7146], ["Si", 0.1214, 0.0328, 0.6932], ["O", 0.702, 0.1781, 0.723], ["La", 0.4867, 0.5154, 0.8811], ["Si", 0.8173, 0.8509, 0.8627], ["Si", 0.6494, 0.3723, 0.8337], ["La", 0.3322, 0.9096, 0.653], ["O", 0.4646, 0.0252, 0.6951], ["O", 0.8511, 0.6595, 0.96], ["O", 0.6766, 0.0531, 0.7731], ["O", 0.7648, 0.3093, 0.7727], ["Si", 0.6137, 0.1687, 0.695], ["Si", 0.9121, 0.6949, 0.7453], ["O", 0.5665, 0.2055, 0.8248], ["O", 0.6409, 0.3424, 0.9621], ["O", 0.3432, 0.7168, 0.6272], ["O", 0.0716, 0.5315, 0.9023], ["La", 0.0928, 0.2208, 0.7544], ["O", 0.5042, 0.1557, 0.7575], ["O", 0.0074, 0.0254, 0.9649], ["O", 0.8807, 0.5314, 0.7427], ["O", 0.1464, 0.7665, 0.835], ["O", 0.9413, 0.0103, 0.8684], ["O", 0.2362, 0.3283, 0.8014], ["O", 0.4233, 0.6504, 0.8452], ["O", 0.0118, 0.5159, 0.6238], ["La", 0.4331, 0.3114, 0.7829], ["O", 0.1844, 0.3025, 0.625], ["O", 0.6722, 0.8195, 0.6261], ["O", 0.7678, 0.2793, 0.9096], ["O", 0.3101, 0.0576, 0.8732], ["O", 0.5084, 0.5357, 0.6807], ["La", 0.0992, 0.5833, 0.7102], ["O", 0.0347, 0.4936, 0.9624], ["Si", 0.4946, 0.3302, 0.9505], ["La", 0.3487, 0.5274, 0.6488], ["La", 0.2281, 0.1389, 0.9099], ["O", 0.3415, 0.3668, 0.746], ["O", 0.8578, 0.6446, 0.6262], ["La", 0.3633, 0.9694, 0.8192], ["O", 0.6841, 0.3177, 0.6258], ["O", 0.608, 0.3063, 0.688], ["O", 0.3514, 0.8487, 0.92], ["O", 0.811, 0.732, 0.8841], ["O", 0.0939, 0.8961, 0.9115], ["O", 0.1987, 0.9483, 0.6848], ["O", 0.998, 0.5132, 0.7917], ["La", 0.9455, 0.264, 0.8851], ["La", 0.5657, 0.1702, 0.8835], ["O", 0.5353, 0.0426, 0.6246], ["Si", 0.3723, 0.7424, 0.7615], ["La", 0.1903, 0.8001, 0.8836], ["O", 0.4857, 0.317, 0.9166], ["O", 0.0267, 0.2999, 0.8389], ["O", 0.1661, 0.0918, 0.7244]]}, "structure_after_r2scan": {"lattice_angstrom": [[9.567, 5.524, 0.0], [-9.567, 5.524, 0.0], [0.0, 0.0, 47.76]], "sites_fractional": [["Ga", 0.0008, 0.4994, 0.5861], ["Ga", 0.1627, 0.8304, 0.5855], ["Ga", 0.9965, 0.9996, 0.5857], ["Ga", 0.1674, 0.3321, 0.5851], ["Ga", 0.3332, 0.6764, 0.5899], ["Ga", 0.3303, 0.1636, 0.5873], ["Ga", 0.498, 0.4985, 0.5885], ["Ga", 0.6648, 0.8278, 0.5881], ["Ga", 0.5025, 0.0021, 0.5863], ["Ga", 0.6659, 0.3355, 0.586], ["Ga", 0.8347, 0.6649, 0.5884], ["Ga", 0.8314, 0.1669, 0.5846], ["N", 0.1672, 0.6671, 0.5729], ["N", 0.3326, 0.9978, 0.5744], ["N", 0.1658, 0.1646, 0.5724], ["N", 0.333, 0.5057, 0.5752], ["N", 0.5021, 0.8355, 0.5744], ["N", 0.4962, 0.3303, 0.5742], ["N", 0.6678, 0.6625, 0.5744], ["N", 0.83, 0.9985, 0.5735], ["N", 0.6652, 0.1687, 0.5724], ["N", 0.833, 0.4997, 0.5734], ["N", 0.9966, 0.8331, 0.5738], ["N", 0.0003, 0.3327, 0.5735], ["Ga", 0.1677, 0.6666, 0.5328], ["Ga", 0.3334, 0.9999, 0.5332], ["Ga", 0.1668, 0.1663, 0.5323], ["Ga", 0.3341, 0.5021, 0.5338], ["Ga", 0.5001, 0.8331, 0.5335], ["Ga", 0.4993, 0.3332, 0.5333], ["Ga", 0.6672, 0.666, 0.5336], ["Ga", 0.8324, 0.9991, 0.5329], ["Ga", 0.666, 0.167, 0.5322], ["Ga", 0.8333, 0.5004, 0.5329], ["Ga", 0.9989, 0.8328, 0.5329], ["Ga", 0.0003, 0.3337, 0.5326], ["N", 0.0, 0.5, 0.5197], ["N", 0.1667, 0.8333, 0.5197], ["N", 0.0, 0.0, 0.5197], ["N", 0.1667, 0.3333, 0.5197], ["N", 0.3333, 0.6667, 0.5197], ["N", 0.3333, 0.1667, 0.5197], ["N", 0.5, 0.5, 0.5197], ["N", 0.6667, 0.8333, 0.5197], ["N", 0.5, 0.0, 0.5197], ["N", 0.6667, 0.3333, 0.5197], ["N", 0.8333, 0.6667, 0.5197], ["N", 0.8333, 0.1667, 0.5197], ["Ga", 0.0, 0.5, 0.4787], ["Ga", 0.1667, 0.8333, 0.4787], ["Ga", 0.0, 0.0, 0.4787], ["Ga", 0.1667, 0.3333, 0.4787], ["Ga", 0.3333, 0.6667, 0.4787], ["Ga", 0.3333, 0.1667, 0.4787], ["Ga", 0.5, 0.5, 0.4787], ["Ga", 0.6667, 0.8333, 0.4787], ["Ga", 0.5, 0.0, 0.4787], ["Ga", 0.6667, 0.3333, 0.4787], ["Ga", 0.8333, 0.6667, 0.4787], ["Ga", 0.8333, 0.1667, 0.4787], ["N", 0.1667, 0.6667, 0.4653], ["N", 0.3333, 1.0, 0.4653], ["N", 0.1667, 0.1667, 0.4653], ["N", 0.3333, 0.5, 0.4653], ["N", 0.5, 0.8333, 0.4653], ["N", 0.5, 0.3333, 0.4653], ["N", 0.6667, 0.6667, 0.4653], ["N", 0.8333, 1.0, 0.4653], ["N", 0.6667, 0.1667, 0.4653], ["N", 0.8333, 0.5, 0.4653], ["N", 0.0, 0.8333, 0.4653], ["N", 1.0, 0.3333, 0.4653], ["Ga", 0.1667, 0.6667, 0.4243], ["Ga", 0.3333, 1.0, 0.4243], ["Ga", 0.1667, 0.1667, 0.4243], ["Ga", 0.3333, 0.5, 0.4243], ["Ga", 0.5, 0.8333, 0.4243], ["Ga", 0.5, 0.3333, 0.4243], ["Ga", 0.6667, 0.6667, 0.4243], ["Ga", 0.8333, 1.0, 0.4243], ["Ga", 0.6667, 0.1667, 0.4243], ["Ga", 0.8333, 0.5, 0.4243], ["Ga", 0.0, 0.8333, 0.4243], ["Ga", 1.0, 0.3333, 0.4243], ["N", 0.0, 0.5, 0.4109], ["N", 0.1667, 0.8333, 0.4109], ["N", 0.0, 0.0, 0.4109], ["N", 0.1667, 0.3333, 0.4109], ["N", 0.3333, 0.6667, 0.4109], ["N", 0.3333, 0.1667, 0.4109], ["N", 0.5, 0.5, 0.4109], ["N", 0.6667, 0.8333, 0.4109], ["N", 0.5, 0.0, 0.4109], ["N", 0.6667, 0.3333, 0.4109], ["N", 0.8333, 0.6667, 0.4109], ["N", 0.8333, 0.1667, 0.4109], ["Ga", 0.0, 0.5, 0.37], ["Ga", 0.1667, 0.8333, 0.37], ["Ga", 0.0, 0.0, 0.37], ["Ga", 0.1667, 0.3333, 0.37], ["Ga", 0.3333, 0.6667, 0.37], ["Ga", 0.3333, 0.1667, 0.37], ["Ga", 0.5, 0.5, 0.37], ["Ga", 0.6667, 0.8333, 0.37], ["Ga", 0.5, 0.0, 0.37], ["Ga", 0.6667, 0.3333, 0.37], ["Ga", 0.8333, 0.6667, 0.37], ["Ga", 0.8333, 0.1667, 0.37], ["N", 0.1667, 0.6667, 0.3565], ["N", 0.3333, 1.0, 0.3565], ["N", 0.1667, 0.1667, 0.3565], ["N", 0.3333, 0.5, 0.3565], ["N", 0.5, 0.8333, 0.3565], ["N", 0.5, 0.3333, 0.3565], ["N", 0.6667, 0.6667, 0.3565], ["N", 0.8333, 1.0, 0.3565], ["N", 0.6667, 0.1667, 0.3565], ["N", 0.8333, 0.5, 0.3565], ["N", 0.0, 0.8333, 0.3565], ["N", 1.0, 0.3333, 0.3565], ["H", 0.3333, 1.0, 0.3352], ["H", 0.1667, 0.1667, 0.3352], ["H", 0.3333, 0.5, 0.3352], ["H", 0.5, 0.8333, 0.3352], ["H", 0.6667, 0.6667, 0.3352], ["H", 0.6667, 0.1667, 0.3352], ["H", 0.8333, 0.5, 0.3352], ["H", 0.0, 0.8333, 0.3352], ["H", 1.0, 0.3333, 0.3352], ["Ga", 0.0068, 0.4979, 0.0], ["Ga", 0.1668, 0.8326, 0.0015], ["Ga", 0.0005, 0.001, 0.0031], ["Ga", 0.1665, 0.3309, 0.0013], ["Ga", 0.3357, 0.6708, 0.0013], ["Ga", 0.3324, 0.1637, 0.0017], ["Ga", 0.4993, 0.4959, 0.9988], ["Ga", 0.6704, 0.8322, 0.9975], ["Ga", 0.5014, 0.9996, 0.0006], ["Ga", 0.6622, 0.3318, 0.0008], ["Ga", 0.8329, 0.6605, 0.9987], ["Ga", 0.8344, 0.1659, 0.0015], ["N", 0.1679, 0.6667, 0.0145], ["N", 0.3347, 0.9989, 0.0145], ["N", 0.1684, 0.1667, 0.0149], ["N", 0.334, 0.5011, 0.0122], ["N", 0.5059, 0.834, 0.0134], ["N", 0.4987, 0.3326, 0.0149], ["N", 0.6665, 0.6633, 0.012], ["N", 0.8308, 0.9967, 0.0143], ["N", 0.667, 0.1667, 0.013], ["N", 0.8354, 0.4957, 0.0127], ["N", 0.9985, 0.831, 0.0131], ["N", 0.0016, 0.3313, 0.0149], ["Ga", 0.1666, 0.6663, 0.0548], ["Ga", 0.3338, 0.0001, 0.0548], ["Ga", 0.1674, 0.1671, 0.0551], ["Ga", 0.3338, 0.5002, 0.0539], ["Ga", 0.5018, 0.8337, 0.0541], ["Ga", 0.4999, 0.3337, 0.0548], ["Ga", 0.6666, 0.6665, 0.0533], ["Ga", 0.8318, 0.9989, 0.0546], ["Ga", 0.6665, 0.1668, 0.0542], ["Ga", 0.8338, 0.4996, 0.0538], ["Ga", 0.9994, 0.8323, 0.0543], ["Ga", 0.0002, 0.3334, 0.0549], ["N", 0.0, 0.5, 0.0678], ["N", 0.1667, 0.8333, 0.0678], ["N", 0.0, 0.0, 0.0678], ["N", 0.1667, 0.3333, 0.0678], ["N", 0.3333, 0.6667, 0.0678], ["N", 0.3333, 0.1667, 0.0678], ["N", 0.5, 0.5, 0.0678], ["N", 0.6667, 0.8333, 0.0678], ["N", 0.5, 0.0, 0.0678], ["N", 0.6667, 0.3333, 0.0678], ["N", 0.8333, 0.6667, 0.0678], ["N", 0.8333, 0.1667, 0.0678], ["Ga", 0.0, 0.5, 0.1088], ["Ga", 0.1667, 0.8333, 0.1088], ["Ga", 0.0, 0.0, 0.1088], ["Ga", 0.1667, 0.3333, 0.1088], ["Ga", 0.3333, 0.6667, 0.1088], ["Ga", 0.3333, 0.1667, 0.1088], ["Ga", 0.5, 0.5, 0.1088], ["Ga", 0.6667, 0.8333, 0.1088], ["Ga", 0.5, 0.0, 0.1088], ["Ga", 0.6667, 0.3333, 0.1088], ["Ga", 0.8333, 0.6667, 0.1088], ["Ga", 0.8333, 0.1667, 0.1088], ["N", 0.1667, 0.6667, 0.1222], ["N", 0.3333, 1.0, 0.1222], ["N", 0.1667, 0.1667, 0.1222], ["N", 0.3333, 0.5, 0.1222], ["N", 0.5, 0.8333, 0.1222], ["N", 0.5, 0.3333, 0.1222], ["N", 0.6667, 0.6667, 0.1222], ["N", 0.8333, 1.0, 0.1222], ["N", 0.6667, 0.1667, 0.1222], ["N", 0.8333, 0.5, 0.1222], ["N", 0.0, 0.8333, 0.1222], ["N", 1.0, 0.3333, 0.1222], ["Ga", 0.1667, 0.6667, 0.1631], ["Ga", 0.3333, 1.0, 0.1631], ["Ga", 0.1667, 0.1667, 0.1631], ["Ga", 0.3333, 0.5, 0.1631], ["Ga", 0.5, 0.8333, 0.1631], ["Ga", 0.5, 0.3333, 0.1631], ["Ga", 0.6667, 0.6667, 0.1631], ["Ga", 0.8333, 1.0, 0.1631], ["Ga", 0.6667, 0.1667, 0.1631], ["Ga", 0.8333, 0.5, 0.1631], ["Ga", 0.0, 0.8333, 0.1631], ["Ga", 1.0, 0.3333, 0.1631], ["N", 0.0, 0.5, 0.1765], ["N", 0.1667, 0.8333, 0.1765], ["N", 0.0, 0.0, 0.1765], ["N", 0.1667, 0.3333, 0.1765], ["N", 0.3333, 0.6667, 0.1765], ["N", 0.3333, 0.1667, 0.1765], ["N", 0.5, 0.5, 0.1765], ["N", 0.6667, 0.8333, 0.1765], ["N", 0.5, 0.0, 0.1765], ["N", 0.6667, 0.3333, 0.1765], ["N", 0.8333, 0.6667, 0.1765], ["N", 0.8333, 0.1667, 0.1765], ["Ga", 0.0, 0.5, 0.2175], ["Ga", 0.1667, 0.8333, 0.2175], ["Ga", 0.0, 0.0, 0.2175], ["Ga", 0.1667, 0.3333, 0.2175], ["Ga", 0.3333, 0.6667, 0.2175], ["Ga", 0.3333, 0.1667, 0.2175], ["Ga", 0.5, 0.5, 0.2175], ["Ga", 0.6667, 0.8333, 0.2175], ["Ga", 0.5, 0.0, 0.2175], ["Ga", 0.6667, 0.3333, 0.2175], ["Ga", 0.8333, 0.6667, 0.2175], ["Ga", 0.8333, 0.1667, 0.2175], ["N", 0.1667, 0.6667, 0.2309], ["N", 0.3333, 1.0, 0.2309], ["N", 0.1667, 0.1667, 0.2309], ["N", 0.3333, 0.5, 0.2309], ["N", 0.5, 0.8333, 0.2309], ["N", 0.5, 0.3333, 0.2309], ["N", 0.6667, 0.6667, 0.2309], ["N", 0.8333, 1.0, 0.2309], ["N", 0.6667, 0.1667, 0.2309], ["N", 0.8333, 0.5, 0.2309], ["N", 0.0, 0.8333, 0.2309], ["N", 1.0, 0.3333, 0.2309], ["H", 0.3333, 1.0, 0.2523], ["H", 0.1667, 0.1667, 0.2523], ["H", 0.3333, 0.5, 0.2523], ["H", 0.5, 0.8333, 0.2523], ["H", 0.6667, 0.6667, 0.2523], ["H", 0.6667, 0.1667, 0.2523], ["H", 0.8333, 0.5, 0.2523], ["H", 0.0, 0.8333, 0.2523], ["H", 1.0, 0.3333, 0.2523], ["O", 0.1902, 0.8386, 0.9633], ["O", 0.5896, 0.9385, 0.8185], ["O", 0.8011, 0.1682, 0.6228], ["Si", 0.5172, 0.8558, 0.8467], ["La", 0.2184, 0.5057, 0.9297], ["Si", 0.3295, 0.8444, 0.9522], ["O", 0.9462, 0.1321, 0.7926], ["O", 0.2309, 0.5219, 0.6962], ["La", 0.7872, 0.9823, 0.6544], ["O", 0.0467, 0.6622, 0.6699], ["O", 0.3337, 0.8743, 0.7765], ["O", 0.6404, 0.8664, 0.8683], ["La", 0.7874, 0.229, 0.8154], ["La", 0.1878, 0.5508, 0.8125], ["O", 0.606, 0.5042, 0.8169], ["O", 0.7895, 0.7291, 0.7216], ["O", 0.1362, 0.8035, 0.6238], ["Si", 0.6338, 0.1838, 0.7556], ["O", 0.2419, 0.1164, 0.7987], ["O", 0.9974, 0.1501, 0.9194], ["O", 0.7974, 0.4521, 0.8378], ["O", 0.6868, 0.8325, 0.9589], ["O", 0.7311, 0.1663, 0.859], ["O", 0.4366, 0.9266, 0.8625], ["La", 0.1061, 0.1767, 0.8292], ["O", 0.0569, 0.8014, 0.7368], ["O", 0.4366, 0.6277, 0.9076], ["La", 0.8593, 0.4687, 0.9347], ["La", 0.6529, 0.5207, 0.6596], ["La", 0.2858, 0.9944, 0.7348], ["O", 0.4909, 0.4849, 0.626], ["O", 0.2838, 0.1334, 0.6253], ["O", 0.1472, 0.1706, 0.6687], ["Si", 0.9949, 0.1646, 0.9527], ["O", 0.4762, 0.455, 0.9609], ["O", 0.2293, 0.3459, 0.8832], ["La", 0.9017, 0.6769, 0.8182], ["Si", 0.0112, 0.6531, 0.6372], ["La", 0.4207, 0.5734, 0.7246], ["O", 0.3269, 0.7983, 0.7246], ["O", 0.142, 0.3041, 0.9623], ["O", 0.3454, 0.1761, 0.9636], ["La", 0.5714, 0.8436, 0.9214], ["Si", 0.8889, 0.4522, 0.7621], ["La", 0.8952, 0.8344, 0.933], ["O", 0.9348, 0.9511, 0.6893], ["O", 0.2424, 0.6062, 0.7625], ["O", 0.9687, 0.3882, 0.7445], ["O", 0.8584, 0.1672, 0.9635], ["O", 0.5099, 0.7726, 0.7588], ["O", 0.8539, 0.9853, 0.7395], ["O", 0.4799, 0.9742, 0.9622], ["O", 0.0045, 0.029, 0.6246], ["Si", 0.1562, 0.1568, 0.6349], ["Si", 0.6711, 0.1835, 0.6351], ["O", 0.5695, 0.3925, 0.8672], ["O", 0.3389, 0.7029, 0.9623], ["La", 0.7286, 0.9026, 0.7841], ["O", 0.6758, 0.8588, 0.6949], ["O", 0.8496, 0.7432, 0.775], ["O", 0.8103, 0.8315, 0.8317], ["O", 0.6905, 0.1661, 0.6685], ["Si", 0.8059, 0.8816, 0.7133], ["Si", 0.1066, 0.0442, 0.6915], ["O", 0.6803, 0.1949, 0.723], ["La", 0.4427, 0.5159, 0.8675], ["Si", 0.8007, 0.8843, 0.863], ["Si", 0.632, 0.3986, 0.8362], ["La", 0.3187, 0.9001, 0.6578], ["O", 0.4485, 0.0664, 0.6932], ["O", 0.8469, 0.6512, 0.9606], ["O", 0.6747, 0.0854, 0.7722], ["O", 0.7308, 0.3374, 0.7715], ["Si", 0.6051, 0.1975, 0.6941], ["Si", 0.8943, 0.7155, 0.7447], ["O", 0.5497, 0.2373, 0.824], ["O", 0.6312, 0.3323, 0.9623], ["O", 0.3395, 0.7086, 0.6279], ["O", 0.0611, 0.531, 0.9024], ["La", 0.057, 0.2237, 0.7503], ["O", 0.4803, 0.1664, 0.7589], ["O", 0.0044, 0.0294, 0.9647], ["O", 0.8634, 0.5533, 0.7404], ["O", 0.1359, 0.7608, 0.833], ["O", 0.9262, 0.0459, 0.8657], ["O", 0.2792, 0.3914, 0.8142], ["O", 0.4024, 0.6899, 0.8417], ["O", 0.0124, 0.5185, 0.6239], ["La", 0.4229, 0.336, 0.7858], ["O", 0.1711, 0.3036, 0.6235], ["O", 0.6782, 0.8173, 0.6256], ["O", 0.759, 0.2729, 0.9098], ["O", 0.282, 0.0619, 0.8658], ["O", 0.4888, 0.5441, 0.6818], ["La", 0.0976, 0.6037, 0.7147], ["O", 0.0317, 0.4915, 0.9624], ["Si", 0.4809, 0.3151, 0.9508], ["La", 0.3153, 0.5142, 0.652], ["La", 0.2162, 0.1413, 0.9038], ["O", 0.3077, 0.3729, 0.7501], ["O", 0.8647, 0.6498, 0.6273], ["La", 0.3434, 0.9967, 0.8183], ["O", 0.6695, 0.3222, 0.6253], ["O", 0.6212, 0.3461, 0.688], ["O", 0.3466, 0.8394, 0.9187], ["O", 0.7905, 0.7822, 0.8886], ["O", 0.0906, 0.8946, 0.9083], ["O", 0.1778, 0.9541, 0.6837], ["O", 0.9706, 0.5308, 0.79], ["La", 0.9385, 0.2746, 0.8827], ["La", 0.558, 0.1779, 0.8832], ["O", 0.5242, 0.0416, 0.6256], ["Si", 0.3606, 0.77, 0.7574], ["La", 0.187, 0.7985, 0.8814], ["O", 0.4626, 0.2858, 0.9176], ["O", 0.0189, 0.3468, 0.8352], ["O", 0.1506, 0.1082, 0.7222]]}, "definitions": "The barrier for holes is the channel's valence edge less the insulator's, and that for electrons is the insulator's conduction edge less the channel's. By our own rule, the glass's valence edge passes over one filled level for every 20 anions, which in oxides usually puts it 0.2 to 0.7 eV under the highest, and with nitrogen can put it further. Its conduction edge passes over up to as many empty levels that are spread over fewer than ten atoms.", "run_times": ["r²SCAN and HSE06 on the channel's crystal (4 atoms): 11 s on 16 vCPUs (Intel Xeon).", "melt, quench and vibrations of the glass with PET-MAD, 6 runs (100 atoms): 1,531 to 2,599 s each on 4 vCPUs (AMD EPYC).", "r²SCAN relaxation of the glass in the DFT code, 6 runs (100 atoms): 172 to 604 s each on 16 vCPUs (AMD EPYC, Intel Xeon).", "levels of the glass in the DFT code, once with HSE06 and twice with dielectric-dependent PBE0, 6 runs (100 atoms): 292 to 605 s each on 16 vCPUs (AMD EPYC, Intel Xeon).", "melt and quench of the insulator on the channel with PET-MAD, 10 runs (285 atoms): 724 to 1,860 s each on 16 vCPUs (AMD EPYC, Intel Xeon).", "r²SCAN relaxation of the stack in the DFT code, 10 runs (375 atoms): 488 to 1,026 s each on 16 vCPUs (AMD EPYC, Intel Xeon)."]}